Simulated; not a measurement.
{"series": "Selective deposition: a molecule's loss from a layer of BuPO₃H₂ [butylphosphonic acid] on Cu₂O(100) with 5.6 bridging OH per nm² (a model of copper's native oxide), by each co-reactant", "what_changes": "the co-reactant", "about": "These values are gathered from the members' own records, and the series may have further members that aren't given here. A pair of members is compared in the methods that have both. The methods disagree on it if two put it in opposite orders, each by more than any stated margin, and it's otherwise too close to tell if one is within that margin. Signs are counted likewise. A percentage is null where the mean size is within the margin. Agreement between methods doesn't show that they're right.", "quantities": [{"quantity": "the energy of the fastest reaction's top, from the reactants, in eV", "methods_and_checks": ["Each member is the first loss from one small, full layer, of a molecule from its better-held half (or of the nearest pairs, for a disulfide). A molecule's going back as it came is left out of the losses by heat. Which sorts were searched depends on what lies near those molecules, such as a proton of the face's, so a difference between members may be their packings' doing. A lower path, or another reaction altogether, may exist. Plane-wave PAW DFT on slabs in the DFT code. Learned potentials proposed the structures, r²SCAN+rVV10 converged them, and any other method is a single point on those. Energies have no zero-point terms. The fastest of the searched reactions is taken for each member, by transition-state theory at 250 °C and 10 Pa, so its sort can change along the series. No rate can exceed the gas's collisions with a site. A star marks what is bound to the surface, and an amorphous face is one small patch, whose sites may not be typical. A product can fall back until its by-product leaves, or until a further step uses it up, which is assumed to take a second. An H atom that splits off an arriving molecule on a metal is assumed not to return. This method's transition states missed our check against measurements: r²SCAN+rVV10 put 18 of 19, mostly of small molecules on silicon and metals, lower against the gas than experiments do, and was off by 0.38 eV on average (76% of their mean size, or 3.7 decades in a rate at 250 °C), and rev-vdW-DF2 by 0.30 eV (59%). A second check judged r²SCAN+rVV10's mean errors by pass marks that we fixed beforehand. Its measurements are mostly of small molecules, and its desorptions mostly of weakly bound ones, near 200 K. The 55 free-energy barriers to desorption from metals were 22% off, mostly too high, which passes, but is no better than guessing one value for all (rev-vdW-DF2 was 30% off, mostly too low, and misses). Without Au and Ag r²SCAN+rVV10's error is 32%, which would miss. The 31 on bare oxides and graphite were 18% off, which passes (rev-vdW-DF2 was 29% off, and misses). The 20 prefactors of desorption were 1.5 decades off, mostly too high, which only just passes, but is no better than guessing one value for all. The 16 free-energy barriers to a first reaction on metals were 26% off, mostly too low, which misses (rev-vdW-DF2 was 26% off, mostly too low, and misses). The 14 free-energy barriers to a layer's decomposition on metals were 51% off, mostly too high, which misses, and is no better than guessing one value for all (rev-vdW-DF2 was 50% off, and misses). The worst was four times too high, in a perfect layer that left its fragments no free site, and 3 more layers gave no value. The 10 chances that a precursor reacts at a collision were 4.2 decades off, too high in 8, which misses, and is no better than guessing one value for all (rev-vdW-DF2 was 4.0 decades off, too high in 8, and misses). About half of those references are our estimates from the dose that saturates a face, whereas the calculation is for its best site. The 12 chances that H₂ or CH₄ reacts at a collision with a metal were 1.6 decades off, too high in 12, which passes (rev-vdW-DF2 was 1.0 decades off, too high in 10, and passes). The 43 full layers' densities were 27% off, which misses. On metals the outcome was right for 42 of 43 molecules that react on heating, and 18 of 27 that leave whole, which misses. Another 5 of its slowest cases hadn't ended. No rate was checked for a precursor of Mo, Ru or Hf, on a native oxide, or for any precursor on a layer. These are calculated steps on ideal slabs, and no forecast of whether or where a film grows, even where the methods agree. A rule that we built on such steps called 22 of 50 published cases of selective deposition rightly (44%), where always saying “no selectivity” gets 25."], "members": [{"member": "H₂ [hydrogen]", "note": "C₄H₁₀O₃P* + H₂ → BuPO₃H₂ + H*. A stretch of its way has no located saddle, and a higher one may lie there. ", "r²SCAN+rVV10": 1.52, "rev-vdW-DF2": 1.5, "optB88-vdW": 1.57, "HSE06-D3(BJ)": 1.63}, {"member": "H₂O [water]", "note": "C₄H₁₀O₃P* + H₂O → BuPO₃H₂ + OH*. A stretch of its way has no located saddle, and a higher one may lie there. In r²SCAN+rVV10 its products lie 0.22 eV above that top, which can matter more to its rate. ", "r²SCAN+rVV10": 1.1, "rev-vdW-DF2": 1.24, "optB88-vdW": 1.21, "HSE06-D3(BJ)": 1.26}], "agreement": {"margin": 0.03, "all methods": {"on_each_member's_sign": {"agree": 2, "disagree": 0}, "on_each_pair's_order": {"agree": 1, "disagree": 0}}, "rev-vdW-DF2 against r²SCAN+rVV10": {"on_each_member's_sign": {"agree": 2, "disagree": 0}, "on_each_pair's_order": {"agree": 1, "disagree": 0}, "mean_difference": 0.06, "mean_absolute_difference_as_percent_of_the_mean_size": 6.1, "mean_absolute_difference_in_changes_between_members_as_percent_of_their_mean_size": 38.1}, "optB88-vdW against r²SCAN+rVV10": {"on_each_member's_sign": {"agree": 2, "disagree": 0}, "on_each_pair's_order": {"agree": 1, "disagree": 0}, "mean_difference": 0.08, "mean_absolute_difference_as_percent_of_the_mean_size": 6.1, "mean_absolute_difference_in_changes_between_members_as_percent_of_their_mean_size": 14.3}, "HSE06-D3(BJ) against r²SCAN+rVV10": {"on_each_member's_sign": {"agree": 2, "disagree": 0}, "on_each_pair's_order": {"agree": 1, "disagree": 0}, "mean_difference": 0.135, "mean_absolute_difference_as_percent_of_the_mean_size": 10.3, "mean_absolute_difference_in_changes_between_members_as_percent_of_their_mean_size": 11.9}}}, {"quantity": "the fastest reaction's effective free-energy barrier G at 250 °C and 10 Pa, in eV, such that its rate for a site is (kT/h) exp(−G/kT)", "methods_and_checks": ["Each member is the first loss from one small, full layer, of a molecule from its better-held half (or of the nearest pairs, for a disulfide). A molecule's going back as it came is left out of the losses by heat. Which sorts were searched depends on what lies near those molecules, such as a proton of the face's, so a difference between members may be their packings' doing. A lower path, or another reaction altogether, may exist. Plane-wave PAW DFT on slabs in the DFT code. Learned potentials proposed the structures, r²SCAN+rVV10 converged them, and any other method is a single point on those. Energies have no zero-point terms. The fastest of the searched reactions is taken for each member, by transition-state theory at 250 °C and 10 Pa, so its sort can change along the series. No rate can exceed the gas's collisions with a site. A star marks what is bound to the surface, and an amorphous face is one small patch, whose sites may not be typical. A product can fall back until its by-product leaves, or until a further step uses it up, which is assumed to take a second. An H atom that splits off an arriving molecule on a metal is assumed not to return. This method's transition states missed our check against measurements: r²SCAN+rVV10 put 18 of 19, mostly of small molecules on silicon and metals, lower against the gas than experiments do, and was off by 0.38 eV on average (76% of their mean size, or 3.7 decades in a rate at 250 °C), and rev-vdW-DF2 by 0.30 eV (59%). A second check judged r²SCAN+rVV10's mean errors by pass marks that we fixed beforehand. Its measurements are mostly of small molecules, and its desorptions mostly of weakly bound ones, near 200 K. The 55 free-energy barriers to desorption from metals were 22% off, mostly too high, which passes, but is no better than guessing one value for all (rev-vdW-DF2 was 30% off, mostly too low, and misses). Without Au and Ag r²SCAN+rVV10's error is 32%, which would miss. The 31 on bare oxides and graphite were 18% off, which passes (rev-vdW-DF2 was 29% off, and misses). The 20 prefactors of desorption were 1.5 decades off, mostly too high, which only just passes, but is no better than guessing one value for all. The 16 free-energy barriers to a first reaction on metals were 26% off, mostly too low, which misses (rev-vdW-DF2 was 26% off, mostly too low, and misses). The 14 free-energy barriers to a layer's decomposition on metals were 51% off, mostly too high, which misses, and is no better than guessing one value for all (rev-vdW-DF2 was 50% off, and misses). The worst was four times too high, in a perfect layer that left its fragments no free site, and 3 more layers gave no value. The 10 chances that a precursor reacts at a collision were 4.2 decades off, too high in 8, which misses, and is no better than guessing one value for all (rev-vdW-DF2 was 4.0 decades off, too high in 8, and misses). About half of those references are our estimates from the dose that saturates a face, whereas the calculation is for its best site. The 12 chances that H₂ or CH₄ reacts at a collision with a metal were 1.6 decades off, too high in 12, which passes (rev-vdW-DF2 was 1.0 decades off, too high in 10, and passes). The 43 full layers' densities were 27% off, which misses. On metals the outcome was right for 42 of 43 molecules that react on heating, and 18 of 27 that leave whole, which misses. Another 5 of its slowest cases hadn't ended. No rate was checked for a precursor of Mo, Ru or Hf, on a native oxide, or for any precursor on a layer. These are calculated steps on ideal slabs, and no forecast of whether or where a film grows, even where the methods agree. A rule that we built on such steps called 22 of 50 published cases of selective deposition rightly (44%), where always saying “no selectivity” gets 25."], "members": [{"member": "H₂ [hydrogen]", "note": "C₄H₁₀O₃P* + H₂ → BuPO₃H₂ + H*. A stretch of its way has no located saddle, and a higher one may lie there. In r²SCAN+rVV10 that rate is 10^-11.6 s⁻¹.", "r²SCAN+rVV10": 2.56, "rev-vdW-DF2": 2.54, "optB88-vdW": 2.61, "HSE06-D3(BJ)": 2.67}, {"member": "H₂O [water]", "note": "C₄H₁₀O₃P* + H₂O → BuPO₃H₂ + OH*. A stretch of its way has no located saddle, and a higher one may lie there. In r²SCAN+rVV10 its products lie 0.22 eV above that top, which can matter more to its rate. In r²SCAN+rVV10 that rate is 10^-10.0 s⁻¹. ", "r²SCAN+rVV10": 2.39, "rev-vdW-DF2": 2.53, "optB88-vdW": 2.5, "HSE06-D3(BJ)": 2.55}], "agreement": {"margin": 0.05, "all methods": {"on_each_member's_sign": {"agree": 2, "disagree": 0}, "on_each_pair's_order": {"agree": 0, "disagree": 0, "too_close_to_tell": 1}}, "rev-vdW-DF2 against r²SCAN+rVV10": {"on_each_member's_sign": {"agree": 2, "disagree": 0}, "on_each_pair's_order": {"agree": 0, "disagree": 0, "too_close_to_tell": 1}, "mean_difference": 0.06, "mean_absolute_difference_as_percent_of_the_mean_size": 3.2, "mean_absolute_difference_in_changes_between_members_as_percent_of_their_mean_size": 94.1}, "optB88-vdW against r²SCAN+rVV10": {"on_each_member's_sign": {"agree": 2, "disagree": 0}, "on_each_pair's_order": {"agree": 1, "disagree": 0}, "mean_difference": 0.08, "mean_absolute_difference_as_percent_of_the_mean_size": 3.2, "mean_absolute_difference_in_changes_between_members_as_percent_of_their_mean_size": 35.3}, "HSE06-D3(BJ) against r²SCAN+rVV10": {"on_each_member's_sign": {"agree": 2, "disagree": 0}, "on_each_pair's_order": {"agree": 1, "disagree": 0}, "mean_difference": 0.135, "mean_absolute_difference_as_percent_of_the_mean_size": 5.5, "mean_absolute_difference_in_changes_between_members_as_percent_of_their_mean_size": 29.4}}}]}